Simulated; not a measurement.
{"formula": "BaZrS3", "space_group": "Pnma", "property": "point defect", "of": {"defect": "N on S's site", "site": ["S", "4c", 0.4951, 0.25, 0.5633]}, "method": {"name": "HSE06 supercell at one k-point, with the atoms held where r²SCAN+rVV10 left them after a search in PBEsol, and corrected for its size", "program": "VASP 6.6.1, with our DFT code for the band gap and the permittivities, and pydefect 0.10.1 for the correction", "known_error": "Only two deep acceptors' levels were checked, which were 0.06 and 0.13 eV deeper than measured."}, "notes": ["Charges from +3 to −1 were calculated, in a supercell of 60 atoms whose images lie 10.0 Å apart. There, at one mean-value k-point, away from Γ, VASP relaxed 17 defect structures with PBEsol, and then, with r²SCAN+rVV10, the best at each charge that the defect held. A relaxation stops, often at its first step in the second functional, once it is predicted to gain under 4 meV more in the first or 8 meV in the second, and that gain is counted. One that runs out of steps may have up to 50 meV left. The size correction (after Kumagai and Oba) uses a static permittivity of 59 to 66 by axis. Of two sites it is on the one that is lowest at a charge of −1, by 0.08 eV in PBEsol. Its other charges were started only there, and on another site its levels may differ.", "Only the nearest neighbours are listed, so longer bonds may be left out.", "The remaining notes are on the crystal's structure and ground state.", "The gap in r²SCAN+rVV10 is typically 20 to 30% too narrow, by our tests."], "caution": "Some of these results are doubtful; see the notes after them.", "structure": {"cell": {"a": 7.098, "b": 9.993, "c": 7.011}, "sites": [["Ba", "4c", 0.0467, 0.25, 0.4902], ["Zr", "4a", 0, 0, 0], ["S", "4c", 0.4951, 0.25, 0.5633], ["S", "8d", 0.2105, 0.533, 0.7105]], "relaxed_in": "r²SCAN+rVV10", "starting_structure": "a calculated one from the Materials Project"}, "values": {"host_band_gap_eV": 1.81, "stable_charges": [3, 1, -1], "transition_levels": [{"charges": "+3/+1", "above_valence_band_eV": 0.7, "below_conduction_band_eV": 1.11}, {"charges": "+1/-1", "above_valence_band_eV": 1.05, "below_conduction_band_eV": 0.76}]}, "ground_state": {"method": "r²SCAN+rVV10", "program": "our DFT code", "energy_above_hull_meV_per_atom": 0, "magnetic_order": "none"}, "notes_on_the_results": {"notes": ["VASP then ran HSE06 on five of the defect's structures and on the perfect cell, with the atoms held. Those are the states that were stable in r²SCAN or might become so, and the hybrid hasn't tested any other charge. The valence-band top is the perfect cell's highest level, moved by r²SCAN's step from its k-point to the true top, and the gap of 1.8 eV is HSE06's by our DFT code.", "As the Fermi level rises through the gap, the defect's charge goes from +3 to +1, then −1. (+3/+1) lies 0.70 eV above the valence-band top and 1.11 eV below the conduction-band bottom. It takes more than one electron at once (negative U), and there the charge +2 lies 0.11 eV higher. (+1/−1) lies 1.05 eV above the valence-band top and 0.76 eV below the conduction-band bottom. It takes more than one electron at once (negative U), and there the charge 0 lies 0.42 eV higher.", "Counting from the valence-band top, the study from r²SCAN+rVV10's energies, in the same gap, has (+3/+2) at 0.60 eV; (+2/+1) at 0.67 eV; (+1/−1) at 0.90 eV.", "At a charge of −1, it has 2 Zr at 2.02 Å and 2 Ba at 3.10 Å, where S had 2 Zr at 2.54 Å and 2 Ba at 3.15 to 3.22 Å. At a charge of +1, it has 2 Zr at 1.94 to 1.99 Å and 2 Ba at 2.99 to 3.25 Å, where S had 2 Zr at 2.54 Å and 2 Ba at 3.15 to 3.22 Å, and one S atom has moved 1.6 Å off its site, and two S have formed a bond of 2.10 Å. At a charge of +3, it has 2 Zr at 1.95 Å and 2 Ba at 3.03 to 3.33 Å, where S had 2 Zr at 2.54 Å and 2 Ba at 3.15 to 3.22 Å, and lies 0.3 Å off the site, and one S atom has moved 1.8 Å off its site, and two S have formed a bond of 2.07 Å.", "Not every starting structure settled in the search for a distortion that traps an electron at a charge of +1, so a lower state at a charge of 0 may have been missed."]}, "run_times": {"this_property": ["Our DFT code, r²SCAN single point, 2 runs (20 atoms): 14 s (24 k-points) and 29 s (90 k-points) on 4 vCPUs (Intel Xeon 6975P-C).", "Our DFT code, r²SCAN single point with band energies, 4 runs (20 atoms): from 12 s (32 k-points, bands at 4 k-points) to 36 s (24 k-points, bands at 57 k-points) on 4 vCPUs, summing to 1.8 min.", "Our DFT code, HSE06 single point with band energies (20 atoms, 32 k-points, bands at 4 k-points): 2.2 min on 32 vCPUs (AMD EPYC).", "Our DFT code, r²SCAN DFPT Γ-point phonons, permittivity and Born charges with their ground state (20 atoms, 72 k-points, further k-points of its own for the field's response): 2.7 min on 16 vCPUs (AMD EPYC).", "pydefect, finite-size charge corrections, 28 runs: 2 to 6 s each on 4 vCPUs (AMD EPYC), summing to 95 s.", "Its runs, timed or not, include those on the perfect crystal, and the semilocal search for the defect's structures."]}}